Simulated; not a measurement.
{"formula": "BaMnAsF", "space_group": "P4/nmm", "property": "pair of antisites", "of": {"defect": "As and Mn on each other's sites", "charge": 0}, "method": {"name": "r²SCAN supercell, relaxed in a fixed cell", "program": "dft", "known_error": "It wasn't checked against measurement; in our tests larger cells changed it by up to 0.52 eV, and may change it by more where the two atoms aren't neighbours or leave their sites."}, "notes": ["Two nearby atoms of unlike elements, from among As, Ba and Mn, were exchanged in an antiferromagnetic supercell of 64 atoms that repeats every 12.1 Å, and all atoms were relaxed in the fixed cell.", "Only the neutral defect was calculated, though in a crystal with a gap a charged one may cost less.", "The remaining notes are on the crystal's structure and ground state.", "r²SCAN can choose the wrong magnetic order, or give one to a crystal that really has none."], "caution": "The crystal's structure or ground state is in some doubt; see the notes after the results.", "values": {"energy_to_exchange_two_nearby_atoms_eV": 6.12}, "structure": {"origin_choice": 2, "cell": {"a": 4.266, "c": 9.606}, "sites": [["Ba", "2c", 0.25, 0.25, 0.3391], ["Mn", "2a", 0.75, 0.25, 0], ["As", "2c", 0.25, 0.25, 0.8492], ["F", "2b", 0.75, 0.25, 0.5]], "relaxed_in": "r²SCAN", "starting_structure": "a calculated one from the Open Quantum Materials Database"}, "ground_state": {"method": "r²SCAN", "program": "dft", "energy_above_hull_meV_per_atom": 0, "magnetic_order": "antiferromagnetic"}, "notes_on_the_results": {"notes": ["The cheapest pair that stays exchanged is As–Mn (2.58 Å), whose exchange takes 6.12 eV.", "The mean distance to the atoms that were nearest to each site goes from 2.58 to 2.60 Å with Mn on As's site (3 Mn and 1 As, which end at 2.48 to 2.79 Å) and from 2.58 to 2.68 Å with As on Mn's site (1 Mn and 3 As, which end at 2.48 to 2.76 Å).", "The exchanged atoms' moments: Mn +4.1 μB, against +4.0 on its own site. Each is counted in a sphere whose size follows the atom's shortest bond, so part of a change can come from that. It has a net moment of 2.00 μB. The crystal's gap in r²SCAN is 1.30 eV, and the swap leaves 2.0 electrons in it, about 0.5 eV above the valence band, and 1.0 empty states in it, about 1.0 eV above the valence band. Further empty levels lie down to about 0.2 eV under the conduction band, and further filled levels lie up to about 0.3 eV above the valence band.", "A learned potential (PET-OMat) finds that As–Mn (2.58 Å) goes back, so DFT started that pair from the undistorted crystal. Also relaxed: As–Mn (4.99 Å), 1.16 eV higher; As–Ba (3.52 Å), 1.40 eV higher. Ba–Mn (3.89 Å) doesn't count, since on relaxing one of the two atoms goes back to its own site. But the exchange of Ba–Mn (3.89 Å) then leaves another defect, with an atom of Mn 4.5 Å from the nearest Mn site. That takes only about 4.2 eV, on the relaxation's k-points and with no further check, so the crystal may disorder more easily than its swap suggests. A further pair was relaxed only with that potential, which puts Ba–Mn (5.78 Å) higher, though it can misrank them.", "The remaining notes are on the crystal's structure and ground state.", "Without a U, the gap in r²SCAN of a compound with moments on an open d shell can be several times too narrow."]}, "run_times": {"this_property": ["The learned potential PET-OMat, relaxations of a supercell with an antisite pair, 2 runs (64 atoms): 61 s (2 defect positions) and 62 s (3 defect positions) on 16 vCPUs.", "r²SCAN relaxation in a fixed cell, 6 runs (64 atoms, 9 k-points, spin-polarised): from 83 s (4 steps) to 3.8 min (12 steps) on 16 vCPUs (AMD EPYC), summing to 16 min.", "r²SCAN single point, 5 runs (64 atoms, spin-polarised): from 52 s (9 k-points) to 2.5 min (16 k-points) on 16 vCPUs (AMD EPYC), summing to 6.8 min.", "r²SCAN single point, 2 runs (8 atoms, spin-polarised): 13 s (72 k-points) and 16 s (128 k-points) on 4 vCPUs (AMD EPYC).", "Together these used 6.6 vCPU-hours.", "Its runs, timed or not, include those on the perfect crystal."]}}